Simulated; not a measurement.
{"series": "Responses to fields and strains: Wurtzites with 4 Zn on cation sites and 4 O on anion sites, in a cell of 48 formula units, stress-free", "what_changes": "the host", "about": "These values are gathered from the members' own records, and the series may have further members that aren't given here. A pair of members is compared in the methods that have both. The methods disagree on it if two put it in opposite orders, each by more than any stated margin, and it's otherwise too close to tell if one is within that margin. Signs are counted likewise. A percentage is null where the mean size is within the margin. Agreement between methods doesn't show that they're right.", "quantities": [{"quantity": "the wurtzite phase's static permittivity along c", "methods_and_checks": [{"for": ["AlN", "Al0.75Sc0.25N", "Al0.67Sc0.33N"], "about": "DFT, for one domain at 0 K, from structures that the learned potential PET-MAD proposed. Each functional has its own relaxations. Against measurements, the static permittivity of stress-free cells in r²SCAN+rVV10 had errors of −35 to +15% (9 values) in AlN and its alloys."}, {"for": ["GaN"], "about": "DFT, for one domain at 0 K, from structures that the learned potential PET-MAD proposed. Each functional has its own relaxations. Against measurements, the static permittivity of stress-free cells in r²SCAN+rVV10 had errors of +0 to +1% (2 values) in GaN."}], "members": [{"member": "AlN", "r²SCAN+rVV10": 9.28, "r²SCAN": 9.31, "PBEsol": 9.94, "LDA": 9.65, "HSE06": 9.28}, {"member": "GaN", "r²SCAN+rVV10": 10.67, "r²SCAN": 10.78, "PBEsol": 11.38, "LDA": 10.86, "HSE06": 10.42}, {"member": "Al0.75Sc0.25N", "r²SCAN+rVV10": 12.61, "r²SCAN": 12.63, "PBEsol": 13.47, "LDA": 13.24, "HSE06": 12.55}, {"member": "Al0.67Sc0.33N", "r²SCAN+rVV10": 16.09, "r²SCAN": 16.22, "PBEsol": 17.4, "LDA": 16.97, "HSE06": 16.13}], "agreement": {"margin": 0.05, "all methods": {"on_each_member's_sign": {"agree": 4, "disagree": 0}, "on_each_pair's_order": {"agree": 6, "disagree": 0}}, "r²SCAN against r²SCAN+rVV10": {"on_each_member's_sign": {"agree": 4, "disagree": 0}, "on_each_pair's_order": {"agree": 6, "disagree": 0}, "mean_difference": 0.0725, "mean_absolute_difference_as_percent_of_the_mean_size": 0.6, "mean_absolute_difference_in_changes_between_members_as_percent_of_their_mean_size": 1.8}, "PBEsol against r²SCAN+rVV10": {"on_each_member's_sign": {"agree": 4, "disagree": 0}, "on_each_pair's_order": {"agree": 6, "disagree": 0}, "mean_difference": 0.885, "mean_absolute_difference_as_percent_of_the_mean_size": 7.3, "mean_absolute_difference_in_changes_between_members_as_percent_of_their_mean_size": 9.4}, "LDA against r²SCAN+rVV10": {"on_each_member's_sign": {"agree": 4, "disagree": 0}, "on_each_pair's_order": {"agree": 6, "disagree": 0}, "mean_difference": 0.518, "mean_absolute_difference_as_percent_of_the_mean_size": 4.3, "mean_absolute_difference_in_changes_between_members_as_percent_of_their_mean_size": 10.4}, "HSE06 against r²SCAN+rVV10": {"on_each_member's_sign": {"agree": 4, "disagree": 0}, "on_each_pair's_order": {"agree": 6, "disagree": 0}, "mean_difference": -0.0675, "mean_absolute_difference_as_percent_of_the_mean_size": 0.7, "mean_absolute_difference_in_changes_between_members_as_percent_of_their_mean_size": 4.2}}}, {"quantity": "the wurtzite phase's e33, in C/m²", "methods_and_checks": [{"for": ["AlN", "Al0.75Sc0.25N", "Al0.67Sc0.33N"], "about": "DFT, for one domain at 0 K, from structures that the learned potential PET-MAD proposed. Each functional has its own relaxations. Against measurements, the constants e of stress-free cells in r²SCAN+rVV10 had errors of −13 to +24% (14 values) in AlN and its alloys."}, {"for": ["GaN"], "about": "DFT, for one domain at 0 K, from structures that the learned potential PET-MAD proposed. Each functional has its own relaxations. This quantity wasn't checked against measurements in GaN."}], "members": [{"member": "AlN", "r²SCAN+rVV10": 1.45, "r²SCAN": 1.4, "PBEsol": 1.52, "LDA": 1.58, "HSE06": 1.47}, {"member": "GaN", "r²SCAN+rVV10": 0.82, "r²SCAN": 0.75, "PBEsol": 0.77, "LDA": 0.84, "HSE06": 0.79}, {"member": "Al0.75Sc0.25N", "r²SCAN+rVV10": 2.34, "r²SCAN": 2.26, "PBEsol": 2.44, "LDA": 2.59, "HSE06": 2.35}, {"member": "Al0.67Sc0.33N", "r²SCAN+rVV10": 2.96, "r²SCAN": 2.88, "PBEsol": 3.13, "LDA": 3.27, "HSE06": 2.98}], "agreement": {"margin": 0.015, "all methods": {"on_each_member's_sign": {"agree": 4, "disagree": 0}, "on_each_pair's_order": {"agree": 6, "disagree": 0}}, "r²SCAN against r²SCAN+rVV10": {"on_each_member's_sign": {"agree": 4, "disagree": 0}, "on_each_pair's_order": {"agree": 6, "disagree": 0}, "mean_difference": -0.07, "mean_absolute_difference_as_percent_of_the_mean_size": 3.7, "mean_absolute_difference_in_changes_between_members_as_percent_of_their_mean_size": 1.4}, "PBEsol against r²SCAN+rVV10": {"on_each_member's_sign": {"agree": 4, "disagree": 0}, "on_each_pair's_order": {"agree": 6, "disagree": 0}, "mean_difference": 0.0725, "mean_absolute_difference_as_percent_of_the_mean_size": 5.2, "mean_absolute_difference_in_changes_between_members_as_percent_of_their_mean_size": 9.4}, "LDA against r²SCAN+rVV10": {"on_each_member's_sign": {"agree": 4, "disagree": 0}, "on_each_pair's_order": {"agree": 6, "disagree": 0}, "mean_difference": 0.178, "mean_absolute_difference_as_percent_of_the_mean_size": 9.4, "mean_absolute_difference_in_changes_between_members_as_percent_of_their_mean_size": 13.5}, "HSE06 against r²SCAN+rVV10": {"on_each_member's_sign": {"agree": 4, "disagree": 0}, "on_each_pair's_order": {"agree": 6, "disagree": 0}, "mean_difference": 0.005, "mean_absolute_difference_as_percent_of_the_mean_size": 1.1, "mean_absolute_difference_in_changes_between_members_as_percent_of_their_mean_size": 2.2}}}, {"quantity": "the wurtzite phase's d33 with its plane clamped, in pm/V", "methods_and_checks": [{"for": ["AlN", "Al0.75Sc0.25N", "Al0.67Sc0.33N"], "about": "DFT, for one domain at 0 K, from structures that the learned potential PET-MAD proposed. Each functional has its own relaxations. Against measurements, the constants d of stress-free cells in r²SCAN+rVV10 had errors of −22 to +28% (9 values) in AlN and its alloys."}, {"for": ["GaN"], "about": "DFT, for one domain at 0 K, from structures that the learned potential PET-MAD proposed. Each functional has its own relaxations. This quantity wasn't checked against measurements in GaN."}], "members": [{"member": "AlN", "r²SCAN+rVV10": 3.92, "r²SCAN": 3.8, "PBEsol": 4.43, "LDA": 4.39, "HSE06": 4.01}, {"member": "GaN", "r²SCAN+rVV10": 2.14, "r²SCAN": 1.99, "PBEsol": 2.13, "LDA": 2.15, "HSE06": 2.08}, {"member": "Al0.75Sc0.25N", "r²SCAN+rVV10": 10.03, "r²SCAN": 9.59, "PBEsol": 11.56, "LDA": 11.9, "HSE06": 10.21}, {"member": "Al0.67Sc0.33N", "r²SCAN+rVV10": 16.0, "r²SCAN": 15.53, "PBEsol": 19.06, "LDA": 19.11, "HSE06": 16.49}], "agreement": {"margin": 0.05, "all methods": {"on_each_member's_sign": {"agree": 4, "disagree": 0}, "on_each_pair's_order": {"agree": 6, "disagree": 0}}, "r²SCAN against r²SCAN+rVV10": {"on_each_member's_sign": {"agree": 4, "disagree": 0}, "on_each_pair's_order": {"agree": 6, "disagree": 0}, "mean_difference": -0.295, "mean_absolute_difference_as_percent_of_the_mean_size": 3.7, "mean_absolute_difference_in_changes_between_members_as_percent_of_their_mean_size": 2.8}, "PBEsol against r²SCAN+rVV10": {"on_each_member's_sign": {"agree": 4, "disagree": 0}, "on_each_pair's_order": {"agree": 6, "disagree": 0}, "mean_difference": 1.27, "mean_absolute_difference_as_percent_of_the_mean_size": 15.9, "mean_absolute_difference_in_changes_between_members_as_percent_of_their_mean_size": 21.5}, "LDA against r²SCAN+rVV10": {"on_each_member's_sign": {"agree": 4, "disagree": 0}, "on_each_pair's_order": {"agree": 6, "disagree": 0}, "mean_difference": 1.36, "mean_absolute_difference_as_percent_of_the_mean_size": 17.0, "mean_absolute_difference_in_changes_between_members_as_percent_of_their_mean_size": 22.4}, "HSE06 against r²SCAN+rVV10": {"on_each_member's_sign": {"agree": 4, "disagree": 0}, "on_each_pair's_order": {"agree": 6, "disagree": 0}, "mean_difference": 0.175, "mean_absolute_difference_as_percent_of_the_mean_size": 2.6, "mean_absolute_difference_in_changes_between_members_as_percent_of_their_mean_size": 3.6}}}, {"quantity": "the wurtzite phase's thickness coupling kt², in %", "methods_and_checks": [{"for": ["AlN", "Al0.75Sc0.25N", "Al0.67Sc0.33N"], "about": "DFT, for one domain at 0 K, from structures that the learned potential PET-MAD proposed. Each functional has its own relaxations. Against measurements, the coupling of stress-free cells in r²SCAN+rVV10 had errors of −4 to +94% (7 values) in AlN and its alloys."}, {"for": ["GaN"], "about": "DFT, for one domain at 0 K, from structures that the learned potential PET-MAD proposed. Each functional has its own relaxations. This quantity wasn't checked against measurements in GaN."}], "members": [{"member": "AlN", "r²SCAN+rVV10": 6.5, "r²SCAN": 6.1, "PBEsol": 7.1, "LDA": 7.5, "HSE06": 6.7}, {"member": "GaN", "r²SCAN+rVV10": 1.8, "r²SCAN": 1.6, "PBEsol": 1.6, "LDA": 1.8, "HSE06": 1.7}, {"member": "Al0.75Sc0.25N", "r²SCAN+rVV10": 17.4, "r²SCAN": 16.2, "PBEsol": 19.2, "LDA": 20.8, "HSE06": 17.8}, {"member": "Al0.67Sc0.33N", "r²SCAN+rVV10": 24.9, "r²SCAN": 23.8, "PBEsol": 27.9, "LDA": 29.3, "HSE06": 25.6}], "agreement": {"margin": 0.15, "all methods": {"on_each_member's_sign": {"agree": 4, "disagree": 0}, "on_each_pair's_order": {"agree": 6, "disagree": 0}}, "r²SCAN against r²SCAN+rVV10": {"on_each_member's_sign": {"agree": 4, "disagree": 0}, "on_each_pair's_order": {"agree": 6, "disagree": 0}, "mean_difference": -0.725, "mean_absolute_difference_as_percent_of_the_mean_size": 5.7, "mean_absolute_difference_in_changes_between_members_as_percent_of_their_mean_size": 4.6}, "PBEsol against r²SCAN+rVV10": {"on_each_member's_sign": {"agree": 4, "disagree": 0}, "on_each_pair's_order": {"agree": 6, "disagree": 0}, "mean_difference": 1.3, "mean_absolute_difference_as_percent_of_the_mean_size": 11.1, "mean_absolute_difference_in_changes_between_members_as_percent_of_their_mean_size": 13.5}, "LDA against r²SCAN+rVV10": {"on_each_member's_sign": {"agree": 4, "disagree": 0}, "on_each_pair's_order": {"agree": 6, "disagree": 0}, "mean_difference": 2.2, "mean_absolute_difference_as_percent_of_the_mean_size": 17.4, "mean_absolute_difference_in_changes_between_members_as_percent_of_their_mean_size": 19.5}, "HSE06 against r²SCAN+rVV10": {"on_each_member's_sign": {"agree": 4, "disagree": 0}, "on_each_pair's_order": {"agree": 6, "disagree": 0}, "mean_difference": 0.3, "mean_absolute_difference_as_percent_of_the_mean_size": 2.8, "mean_absolute_difference_in_changes_between_members_as_percent_of_their_mean_size": 3.2}}}, {"quantity": "the wurtzite phase's C33, in GPa", "methods_and_checks": [{"for": ["AlN", "Al0.75Sc0.25N", "Al0.67Sc0.33N"], "about": "DFT, for one domain at 0 K, from structures that the learned potential PET-MAD proposed. Each functional has its own relaxations. Against measurements, the stiffness of stress-free cells in r²SCAN+rVV10 had errors of −16 to +14% (19 values) in AlN and its alloys."}, {"for": ["GaN"], "about": "DFT, for one domain at 0 K, from structures that the learned potential PET-MAD proposed. Each functional has its own relaxations. Against measurements, the stiffness of stress-free cells in r²SCAN+rVV10 had errors of −2 to +5% (5 values) in GaN."}], "members": [{"member": "AlN", "r²SCAN+rVV10": 371.0, "r²SCAN": 370.0, "PBEsol": 343.0, "LDA": 360.0, "HSE06": 366.0}, {"member": "GaN", "r²SCAN+rVV10": 383.0, "r²SCAN": 378.0, "PBEsol": 362.0, "LDA": 389.0, "HSE06": 380.0}, {"member": "Al0.75Sc0.25N", "r²SCAN+rVV10": 234.0, "r²SCAN": 235.0, "PBEsol": 211.0, "LDA": 217.0, "HSE06": 231.0}, {"member": "Al0.67Sc0.33N", "r²SCAN+rVV10": 185.0, "r²SCAN": 186.0, "PBEsol": 164.0, "LDA": 171.0, "HSE06": 181.0}], "agreement": {"margin": 1.5, "all methods": {"on_each_member's_sign": {"agree": 4, "disagree": 0}, "on_each_pair's_order": {"agree": 6, "disagree": 0}}, "r²SCAN against r²SCAN+rVV10": {"on_each_member's_sign": {"agree": 4, "disagree": 0}, "on_each_pair's_order": {"agree": 6, "disagree": 0}, "mean_difference": -1.0, "mean_absolute_difference_as_percent_of_the_mean_size": 0.7, "mean_absolute_difference_in_changes_between_members_as_percent_of_their_mean_size": 2.7}, "PBEsol against r²SCAN+rVV10": {"on_each_member's_sign": {"agree": 4, "disagree": 0}, "on_each_pair's_order": {"agree": 6, "disagree": 0}, "mean_difference": -23.2, "mean_absolute_difference_as_percent_of_the_mean_size": 7.9, "mean_absolute_difference_in_changes_between_members_as_percent_of_their_mean_size": 3.1}, "LDA against r²SCAN+rVV10": {"on_each_member's_sign": {"agree": 4, "disagree": 0}, "on_each_pair's_order": {"agree": 6, "disagree": 0}, "mean_difference": -9.0, "mean_absolute_difference_as_percent_of_the_mean_size": 4.1, "mean_absolute_difference_in_changes_between_members_as_percent_of_their_mean_size": 9.8}, "HSE06 against r²SCAN+rVV10": {"on_each_member's_sign": {"agree": 4, "disagree": 0}, "on_each_pair's_order": {"agree": 6, "disagree": 0}, "mean_difference": -3.75, "mean_absolute_difference_as_percent_of_the_mean_size": 1.3, "mean_absolute_difference_in_changes_between_members_as_percent_of_their_mean_size": 1.0}}}]}